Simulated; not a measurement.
{"formula": "ScHfWO6", "space_group": "P4_2nm", "property": "magnetic ground state among collinear orders", "method": {"name": "r²SCAN+U (U = 3 eV on W)", "program": "dft", "known_error": "On oxides and halides with a U in our tests, it told rightly whether a magnet has a net moment or is an antiferromagnet in 158 of 184, missed measured ordered moments by 0.3 μB on average, and gave an order to 10 of 11 that really have none. Its competing phases and elements may have used one too. Put on one zero, their energies agreed within 0.13 meV per atom in nine of ten, but about one magnetic run in fifty ended in another state."}, "notes": ["The moments are spins alone, and a site's is that within a sphere whose radius is about 0.4 of its atom's shortest bond. That holds only a third to three quarters of a 4d or 5d ion's spin.", "The values with spin–orbit coupling rest on a further run, with no atom moved and the spins started along c. All the others leave it out.", "The gap in r²SCAN+U may be too narrow, but a U on Mo or W can also open a gap in a crystal that is really a metal.", "The magnetic orders were compared without spin–orbit coupling, which is strong on W, and can change which is lowest.", "A U can give moments to a compound with one d electron that really has none, as it does the metal SrVO₃, and VO₂, whose ions really pair."], "caution": "Some of these results are doubtful; see the notes after them.", "values": {"magnetic_order": "antiferromagnetic", "kind_of_order_is_decided_in_this_method": true, "net_moment_μB_per_formula_unit": 0.0, "site_moments_μB": {"W": [0.45, -0.45]}, "with_spin_orbit": {"sizes_of_spin_moments_μB": {"W": 0.44}}, "without_it_on_the_same_k_points": {"sizes_of_spin_moments_μB": {"W": 0.45}}, "list_of_orders": [{"order": "the ground state's order (spins opposed in half of the W–W pairs at 4.74 Å and half at 5.85 Å)", "energy_meV_per_magnetic_atom": -2.1}, {"order": "parallel spins", "energy_meV_per_magnetic_atom": 0}, {"order": "spins opposed in none of the W–W pairs at 4.74 Å and half at 5.85 Å", "energy_meV_per_magnetic_atom": 0.4}, {"order": "spins opposed in all of the W–W pairs at 4.74 Å and half at 5.85 Å", "energy_meV_per_magnetic_atom": 0.4}]}, "structure": {"cell": {"a": 4.743, "c": 9.585}, "sites": [["Sc", "2a", 0, 0, 0], ["Hf", "2a", 0, 0, 0.3393], ["W", "2a", 0, 0, 0.67], ["O", "4c", 0.1912, 0.1912, 0.5079], ["O", "4c", 0.1934, 0.1934, 0.8303], ["O", "4c", 0.2123, 0.2123, 0.1732]], "relaxed_in": "r²SCAN+U (U = 3 eV on W)", "starting_structure": "a calculated one from the Alexandria database"}, "ground_state": {"method": "r²SCAN+U", "program": "dft", "energy_above_hull_meV_per_atom": 33}, "notes_on_the_results": {"notes": ["By their coarse meshes of k-points, the list's energies can be several meV off.", "Spins are opposed in half of the W–W pairs at 4.74 Å and in half at 5.85 Å. The spins form (100) layers 2.4 Å apart, two up and two down.", "This is the lowest state found from eight collinear starts. The list's distances and energies, per W, are from rougher runs with fewer k-points, on the structure relaxed from parallel spins. With the full k-points, and relaxed only where that promised a gain, this state lies 2.1 meV per W below parallel spins. Relaxing this order promised next to no gain, so its structure is the one to which the parallel start relaxed. The list leaves out further states, from +0.8 up.", "The electrons with a U may settle in several states, and this is the lowest that a search found in this cell."]}}